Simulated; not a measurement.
{"formula": "K", "space_group": "Im-3m", "property": "relaxed structure and ground state", "method": {"name": "r²SCAN+rVV10", "program": "dft", "in_general": "The crystal is relaxed with density functional theory in a plane-wave PAW code, using r²SCAN+rVV10, with spin. That is r²SCAN, a meta-GGA functional, with the nonlocal rVV10 term for dispersion forces. DFT starts from a learned potential's guess (PET-MAD or PET-OMat) where that lies near the starting structure, and from the starting structure too where the guess goes far. A few collinear magnetic orders are tried wherever a moment survives, and the relaxation keeps the starting symmetry unless such an order lowers it. All this is at 0 K, for perfectly ordered crystals, without zero-point energy, spin–orbit coupling or a Hubbard U."}, "values": {"volume_Å3_per_atom": 74.67, "density_g_per_cm3": 0.87, "formation_energy_eV_per_atom": 0.001, "cohesive_energy_eV_per_atom": 0.92, "band_gap_eV": 0.0, "magnetic_order": "none"}, "structure": {"cell": {"a": 5.306}, "sites": [["K", "2a", 0, 0, 0]], "relaxed_in": "r²SCAN+rVV10", "starting_structure": "a measured one from the Crystallography Open Database", "before_relaxation": {"space_group": "Im-3m", "cell": {"a": 5.247}, "sites": [["K", "2a", 0, 0, 0]]}}, "measured": ["Measured at 78 K: a = 5.247 Å (Barrett, Acta Crystallographica, 1956; COD 9011007). The relaxed volume is 3.4% larger."], "notes_on_the_results": {"notes": ["Relaxed K: space group Im-3m, 1 atom in the primitive cell, 74.67 Å³ per atom, 0.87 g/cm³", "Neighbours: K has 8 K at 4.59 Å [cube].", "Formation energy: 0.001 eV per atom, from bcc K (space group Im-3m).", "Magnetism: no moments survive from a start with parallel spins. The first, coarse run had moments, which died in the relaxation.", "Band gap (r²SCAN+rVV10): none, so it is a metal. The density of states at the Fermi level, averaged over about 0.1 eV, is 0.72 per eV per atom."]}, "run_times": {"this_calculation": ["r²SCAN+rVV10 single point (1 atom, 5×5×5 k-mesh, spin-polarised): 3 s on 4 vCPUs (AMD EPYC).", "r²SCAN+rVV10 relaxation, 3 runs (1 atom, 2 steps): from 4 s (11×11×11 k-mesh, spin-polarised) to 4 s (15×15×15 k-mesh) on 4 vCPUs (AMD EPYC), summing to 12 s.", "r²SCAN+rVV10 single point with band energies (1 atom, 9×9×9 k-mesh, bands at 107 k-points): 3 s on 4 vCPUs (AMD EPYC).", "Together these used 72 vCPU-seconds."]}}